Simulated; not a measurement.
{"formula": "NdTbCu2O2Te2", "space_group": "P4mm", "property": "relaxed structure and formation energy", "method": {"name": "r²SCAN", "program": "our DFT code", "known_error": "On compounds of trivalent lanthanides with 4f in the core in our tests, it missed measured volumes by 1.5% and five formation enthalpies by 0.1 eV per atom on average. Its competing phases and elements may have used any of our builds. Put on one zero, their energies agreed within 0.13 meV per atom in nine of ten, but about one magnetic run in fifty ended in another state."}, "notes": ["A learned potential took the relaxation's first steps, and DFT finished it. No distortion of lower symmetry was looked for, except any that an order of spins or orbitals brings, so the crystal may be unstable against one.", "The values with spin–orbit coupling rest on a further run, with no atom moved. All the others leave it out. In our tests on six compounds, our DFT code and VASP differed by 0.01 eV per atom on average in the coupling's effect on the formation energy.", "The hull is built from a list of measured and predicted phases of these elements, in the same method. Most of those were relaxed by a learned potential and then loosely by DFT, which in a few left the potential's cell as it was.", "A label such as Te1 counts that element's sites, in the structure's order.", "Our list of phases has no other structure of this formula, so none was compared.", "Nd and Tb are calculated as trivalent, with their 4f electrons held in the core, so those moments and levels are left out. Their PAW files are pslibrary's, regenerated with an added f projector that was set by agreement with VASP.", "Holding 4f in the core leaves false steps in formation energy from one lanthanide to the next. In our tests against measurement, and relative to La₂O₃, the sesquioxides in plain r²SCAN are bound too weakly by 0.4 eV for each Pr, 0.25 for Nd and 0.1 for Sm, and too strongly by up to 0.1 for Tb to Er and 0.2 for Tm. Gd's and Lu's, with 4f in the valence, are 0.15 and 0.2 too weak on that scale. The steps are smaller in alloys. The energy above the hull mostly cancels these steps. A frozen 4f shell overstates the lanthanides' contraction. In our r²SCAN tests against measured cells, insulators' volumes were typically 2% too large with Pr or Nd and 1 to 2% too small with Dy to Tm, against 0.5% too large with Y, La or Lu. Tb's filled 4f level can really lie above the anions' bands, and narrow the gap greatly. Tb₂O₃'s measured optical gap is 3.8 eV (quoted by Gillen et al., arXiv:1208.0503), while in our test HSE06 gave 5.1 with Tb's 4f shell frozen.", "r²SCAN puts Cu's and Ag's filled d levels too high, so such a compound's gap is typically 0.6 to 1.1 eV too narrow, and can close.", "With spin–orbit coupling a gap in r²SCAN is usually too narrow, so it needn't be nearer the real one than the gap without.", "Its values with spin–orbit coupling are our DFT code's without it, plus the changes that VASP finds in r²SCAN, since our DFT code can't add it with our PAW files that hold 4f electrons in the core."], "values": {"formation_energy_eV_per_atom": -2.01, "energy_above_hull_meV_per_atom": 36, "band_gap_eV": 1.6, "gap_is_direct": false, "least_direct_gap_eV": 2.07, "density_g_per_cm3": 7.73, "volume_Å3_per_atom": 19.27, "magnetic_order_without_4f_moments": "none", "formation_energy_with_spin_orbit_eV_per_atom": -1.998, "band_gap_with_spin_orbit_eV": 1.36, "least_direct_gap_with_spin_orbit_eV": 1.88, "dimensions_of_bonding": 3, "is_polar": true, "nearest_neighbours_Å": {"Tb–O": 2.28, "Nd–O": 2.35, "Cu–Te": 2.64}, "neighbours": {"Nd": "4 O at 2.35 Å and 4 Te at 3.41 Å [NdO₄Te₄ square antiprism; 1 more Te at 4.13 Å]", "Tb": "4 O at 2.28 Å and 4 Te at 3.43 Å [TbO₄Te₄ square antiprism; 1 more Te at 4.10 Å]", "Cu": "4 Te (2 at 2.64 and 2 at 2.65 Å) and 4 Cu at 2.86 Å [CuTe₄ tetrahedron, angles 100 to 115°]", "O": "2 Tb at 2.28 Å and 2 Nd at 2.35 Å", "Te1": "4 Cu at 2.64 Å and 4 Tb at 3.43 Å", "Te2": "4 Cu at 2.65 Å and 4 Nd at 3.41 Å"}, "shortest_distances_of_other_pairs_Å": {"Nd–Tb": 3.64}, "lowest_mixture_of_other_formulas": [{"formula": "Cu7Te4", "space_group": "P-3m1", "share_of_atoms": 0.344, "formation_energy_eV_per_atom": -0.081, "structure_is_from": "OQMD"}, {"formula": "Nd2O2Te", "space_group": "I4/mmm", "share_of_atoms": 0.312, "formation_energy_eV_per_atom": -3.173, "structure_is_from": "the Materials Project"}, {"formula": "Tb2O2Te", "space_group": "I4/mmm", "share_of_atoms": 0.312, "formation_energy_eV_per_atom": -3.285, "structure_is_from": "the Materials Project"}, {"formula": "Cu", "share_of_atoms": 0.031}], "energy_above_that_mixture_meV_per_atom": 36}, "structure": {"cell": {"a": 4.05, "c": 9.399}, "sites": [["Nd", "1a", 0, 0, 0], ["Tb", "1b", 0.5, 0.5, 0.2384], ["Cu", "2c", 0.5, 0, 0.6201], ["O", "2c", 0.5, 0, 0.1278], ["Te", "1a", 0, 0, 0.4394], ["Te", "1b", 0.5, 0.5, 0.8021]], "relaxed_in": "r²SCAN", "before_relaxation": {"source": "a calculated one from the Open Quantum Materials Database", "space_group": "P4mm", "cell": {"a": 4.056, "c": 9.391}, "sites": [["Nd", "1a", 0, 0, 0], ["Tb", "1b", 0.5, 0.5, 0.239], ["Cu", "2c", 0.5, 0, 0.6217], ["O", "2c", 0.5, 0, 0.1277], ["Te", "1a", 0, 0, 0.4391], ["Te", "1b", 0.5, 0.5, 0.8053]]}}, "notes_on_the_results": {"notes": ["Through its 4 O and 4 Te, Nd shares faces with 4 Nd, edges with 4 Tb and 4 Cu, and corners with 4 Nd and 8 Cu. Through its 4 O and 4 Te, Tb shares faces with 4 Tb, edges with 4 Nd and 4 Cu, and corners with 4 Tb and 8 Cu. Through its 4 Te, Cu shares edges with 2 Nd, 2 Tb and 4 Cu, and corners with 4 Nd, 4 Tb and 4 Cu (Cu–Te–Cu 100°).", "The formation energy is relative to double hcp Nd, hcp Tb (taken without spin, though weak 5d moments would lower that metal by about 20 meV per atom in r²SCAN with 4f frozen), fcc Cu, O₂ molecules and trigonal Te.", "No moments survive from a start with parallel spins.", "The band gap is indirect, from Γ to a point near k = (0.48, 0.42, 0). The least direct gap lies at Γ. Here k is in the reciprocal axes of the conventional cell.", "In VASP's r²SCAN, the gap with spin–orbit coupling is 1.35 eV, against 1.59 eV without it. Its band edges weren't searched for again with spin–orbit coupling, so its gap with that may be too wide."]}, "run_times": {"relaxation_and_ground_state": ["The learned potential PET-OMat, first guess at the structure, which DFT may not use (8 atoms): 11 s on 4 vCPUs (AMD EPYC).", "Our DFT code, r²SCAN single point, 2 runs (8 atoms): 9 s (64 k-points, spin-polarised) and 19 s (256 k-points) on 4 vCPUs (Intel Xeon).", "Our DFT code, r²SCAN relaxation (8 atoms, 64 k-points, 6 steps): 23 s on 4 vCPUs (Intel Xeon).", "Our DFT code, r²SCAN single point with band energies, 4 runs (8 atoms, 64 k-points): from 7 s (bands at 4 k-points) to 20 s (bands at 55 k-points) on 4 vCPUs (Intel Xeon), summing to 52 s."]}}